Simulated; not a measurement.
{"formula": "K3MgTi7O16", "space_group": "P1", "property": "Bader charges", "method": {"name": "r²SCAN+U (U = 1.4 eV on Ti), with Bader's analysis of the density", "program": "our DFT code", "known_error": "In our tests on over 100 crystals, our DFT code's and VASP's mean charges of an element differed by 0.01 e in the median, and by about 0.3 e at most, in perchlorates, where our DFT code's match a calculation with all the electrons."}, "notes": ["Sites are numbered by element in the order of the structure's list, and are given only where an element's atoms differ by 0.05 e or more.", "A Bader charge is not an oxidation state: in a salt it's usually smaller, and in an alloy it also counts how the atoms share the space.", "Our own script averages the atoms' charges, and gives any maximum of the density on a bond between two like atoms of a non-metal or metalloid to those atoms.", "The remaining notes are on the crystal's structure and ground state.", "r²SCAN+U can choose the wrong magnetic order, or give one to a crystal that really has none.", "A U can give moments to a compound with one d electron that really has none, as it does the metal SrVO₃, and VO₂, whose ions really pair."], "caution": "The crystal's structure or ground state is in some doubt; see the notes after the results.", "values": {"mean_charges_e": {"K": 0.88, "Mg": 1.76, "Ti": 2.3, "O": -1.28}, "charges_of_unlike_sites_e": {"Ti1": 2.33, "Ti2": 2.07, "Ti3": 2.35, "Ti4": 2.35, "Ti5": 2.33, "Ti6": 2.35, "Ti7": 2.33, "O1": -1.36, "O2": -1.23, "O3": -1.22, "O4": -1.31, "O5": -1.31, "O6": -1.24, "O7": -1.23, "O8": -1.31, "O9": -1.35, "O10": -1.25, "O11": -1.22, "O12": -1.34, "O13": -1.31, "O14": -1.25, "O15": -1.22, "O16": -1.35}, "mean_basin_volumes_Å3": {"K": 20.9, "Mg": 4.6, "Ti": 7.2, "O": 15.1}}, "structure": {"cell": {"a": 7.109, "b": 7.113, "c": 8.098, "alpha": 98, "beta": 97.01, "gamma": 114.78}, "sites": [["K", "1a", 0, 0, 0], ["K", "1a", 0.354, 0.6679, 1.0368], ["K", "1a", 0.6814, 0.3274, 0.0097], ["Mg", "1a", 0.6943, 0.9908, 0.3865], ["Ti", "1a", -0.0672, 0.7411, 0.3774], ["Ti", "1a", 0.1324, 0.1768, 0.6428], ["Ti", "1a", 0.1939, 0.4899, 0.3922], ["Ti", "1a", 0.3841, 0.9312, 0.6451], ["Ti", "1a", 0.4454, 0.2319, 0.3781], ["Ti", "1a", 0.6318, 0.6814, 0.6421], ["Ti", "1a", 0.8858, 0.4286, 0.6501], ["O", "1a", -0.0325, 0.2654, 0.461], ["O", "1a", 0.0367, 0.5755, 0.2468], ["O", "1a", 0.0233, 0.343, 0.7988], ["O", "1a", 0.1205, 0.6665, 0.5899], ["O", "1a", 0.2087, 1.0034, 0.449], ["O", "1a", 0.3004, 0.0901, 0.7909], ["O", "1a", 0.281, 0.3313, 0.2451], ["O", "1a", 0.3738, 0.4261, 0.5847], ["O", "1a", 0.4508, 0.7525, 0.4533], ["O", "1a", 0.5155, 0.0811, 0.2307], ["O", "1a", 0.5561, 0.8563, 0.7893], ["O", "1a", 0.6099, 0.17, 0.5803], ["O", "1a", 0.708, 0.5029, 0.4453], ["O", "1a", 0.7842, 0.8071, 0.2278], ["O", "1a", 0.792, 0.5972, 0.7871], ["O", "1a", 0.8611, 0.9009, 0.5745]], "relaxed_in": "r²SCAN+U (U = 1.4 eV on Ti)", "starting_structure": "a guess, made by putting other elements into another crystal's structure, and relaxing or resizing it with learned potentials"}, "ground_state": {"method": "r²SCAN+U", "program": "our DFT code", "energy_above_hull_meV_per_atom": 0, "magnetic_order": "ferromagnetic", "kind_of_order_is_decided_in_this_method": false}, "notes_on_the_results": {"notes": ["The remaining notes are on the crystal's structure and ground state.", "The crystal's relaxation moved far from the starting structure.", "The magnetic order is undecided, since the lowest states are too close to rank with confidence. The spins lie 7.1 Å or more apart and hardly couple, so they would be paramagnetic at all but the lowest temperatures."]}, "run_times": {"this_property": ["Our DFT code, r²SCAN+U single point with Bader charges (27 atoms, 120 k-points, spin-polarised): 3.6 min on 16 vCPUs (Intel Xeon)."]}}